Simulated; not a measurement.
{"formula": "Mn4SnH2Si4B2O18", "space_group": "P-1", "property": "relaxed structure and formation energy", "method": {"name": "r²SCAN+U (U = 1.7 eV on Mn)", "program": "dft", "known_error": "On oxides and halides with a U in our tests, it missed measured formation enthalpies by 0.03 eV per atom and volumes by 1% on average. Its competing phases and elements may have used any of our builds. Put on one zero, their energies agreed within 0.13 meV per atom in nine of ten, but about one magnetic run in fifty ended in another state."}, "notes": ["The values with spin–orbit coupling rest on a further run, with no atom moved and the spins started along c. All the others leave it out.", "The hull is built from a list of measured and predicted phases of these elements, in the same method. Most of those were relaxed by a learned potential and then loosely by DFT, which in a few left the potential's cell as it was.", "The energies of the metals with a U, and of O₂, F₂ and Cl₂, each have a shift that is fitted to measured formation enthalpies.", "A label such as Mn1 counts that element's sites, in the structure's order.", "Our list of phases has no other structure of this formula, so none was compared.", "In our tests on oxides of divalent Mn or Ni, the gap in r²SCAN with a U was mostly too narrow, by up to 1.8 eV.", "r²SCAN+U can choose the wrong magnetic order, or give one to a crystal that really has none."], "values": {"formation_energy_eV_per_atom": -2.501, "energy_above_hull_meV_per_atom": 0, "band_gap_eV": 3.51, "gap_is_direct": false, "least_direct_gap_eV": 3.59, "density_g_per_cm3": 3.71, "volume_Å3_per_atom": 11.0, "magnetic_order": "ferrimagnetic", "kind_of_order_is_decided_in_this_method": true, "net_moment_μB_per_formula_unit": 0.0, "formation_energy_with_spin_orbit_eV_per_atom": -2.5, "band_gap_with_spin_orbit_eV": 3.51, "dimensions_of_bonding": 3, "is_polar": false, "nearest_neighbours_Å": {"H–O": 0.98, "B–O": 1.45, "Si–O": 1.6, "Sn–O": 2.05, "Mn–O": 2.11}, "neighbours": {"Mn1 and Mn2": "6 O at 2.11 to 2.50 Å", "Sn": "6 O (4 at 2.05 and 2 at 2.07 Å) [SnO₆ octahedron, angles 84 to 96°]", "H": "1 O at 0.98 Å, facing 1 O at 1.77 Å (O–H···O 170°)", "Si1 and Si2": "4 O at 1.60 to 1.64 Å [SiO₄ tetrahedron, angles 102 to 114°]", "B": "4 O (1 at 1.45, 1 at 1.48 and 2 at 1.49 Å)", "O1 and O8": "1 B at 1.48 to 1.49 Å, 1 Si at 1.64 Å (B–O–Si 130 to 134°) and 1 Mn at 2.17 to 2.30 Å", "O2": "1 B at 1.45 Å, 1 Sn at 2.05 Å (B–O–Sn 116°) and 2 Mn at 2.39 and 2.50 Å", "O3 and O5": "1 Si at 1.63 Å, 1 Sn at 2.05 to 2.07 Å and 1 Mn at 2.13 to 2.20 Å", "O4 and O6": "1 Si at 1.60 Å and 2 Mn at 2.11 to 2.17 Å", "O7": "1 H at 0.98 Å, 1 B at 1.49 Å and 2 Mn at 2.27 and 2.34 Å", "O9": "2 Si at 1.63 Å (148° apart)"}, "shortest_distances_of_other_pairs_Å": {"Si–Si": 3.13, "Mn–Si": 3.23, "Sn–Si": 3.28, "Mn–Sn": 3.35, "Mn–Mn": 3.49}, "lowest_mixture_of_other_formulas": [{"formula": "MnSiO3", "space_group": "P-1", "share_of_atoms": 0.323, "formation_energy_eV_per_atom": -2.711, "structure_is_from": "the Materials Project"}, {"formula": "MnSn(BO3)2", "space_group": "R-3", "share_of_atoms": 0.323, "formation_energy_eV_per_atom": -2.384, "structure_is_from": "the Materials Project"}, {"formula": "Mn2SiO3(OH)2·H2O", "space_group": "Pca2_1", "share_of_atoms": 0.21, "formation_energy_eV_per_atom": -1.875, "structure_is_from": "the Materials Project"}, {"formula": "SiO2", "space_group": "P3_221", "share_of_atoms": 0.145, "formation_energy_eV_per_atom": -3.12, "structure_is_from": "the Materials Project"}], "energy_above_that_mixture_meV_per_atom": -11}, "measured": ["Measured at an unlisted temperature: a = 6.973 Å, b = 7.365 Å, c = 7.665 Å, α = 78.14°, β = 62.95° and γ = 76.88° (Hybler et al., The Canadian Mineralogist 35, 1283, 1997; COD 9004458). The relaxed volume is 0.6% larger. In the measured cell, the relaxed fractional coordinates put every atom but H within 0.03 Å of its measured place, and every H within 0.26 Å. A measured place of H is often rough, above all where it was found with X-rays, which hardly see H and put it too near the atom that it is bonded to.", "Measured: volume 10.94 Å³/atom (diffraction)."], "structure": {"cell": {"a": 6.99, "b": 7.37, "c": 7.678, "alpha": 78.27, "beta": 62.97, "gamma": 76.93}, "sites": [["Mn", "2i", 0.0415, 0.2878, 0.2638], ["Mn", "2i", 0.4547, 0.7234, 0.7357], ["Sn", "1a", 0, 0, 0], ["H", "2i", 0.3291, 0.9516, 0.3412], ["Si", "2i", 0.246, 0.6743, 0.2226], ["Si", "2i", 0.3168, 0.3269, 0.7572], ["B", "2i", 0.1795, 0.1239, 0.5686], ["O", "2i", 0.0239, 0.7472, 0.4101], ["O", "2i", 0.1464, 0.9571, 0.709], ["O", "2i", 0.1574, 0.2204, 0.963], ["O", "2i", 0.2495, 0.55, 0.734], ["O", "2i", 0.2507, 0.8052, 0.0223], ["O", "2i", 0.2824, 0.4552, 0.2065], ["O", "2i", 0.2815, 0.0839, 0.3606], ["O", "2i", 0.3332, 0.2291, 0.5765], ["O", "2i", 0.4354, 0.7254, 0.2639]], "relaxed_in": "r²SCAN+U (U = 1.7 eV on Mn)", "before_relaxation": {"source": "a measured one from the Crystallography Open Database", "space_group": "P-1", "cell": {"a": 6.973, "b": 7.365, "c": 7.665, "alpha": 78.14, "beta": 62.95, "gamma": 76.88}, "sites": [["Mn", "2i", 0.0419, 0.2866, 0.2623], ["Mn", "2i", 0.4526, 0.7238, 0.7366], ["Sn", "1a", 0, 0, 0], ["H", "2i", 0.35, 0.98, 0.33], ["Si", "2i", 0.2457, 0.6748, 0.2216], ["Si", "2i", 0.3168, 0.3274, 0.7574], ["B", "2i", 0.179, 0.122, 0.569], ["O", "2i", 0.0241, 0.7451, 0.4109], ["O", "2i", 0.1475, 0.9569, 0.7115], ["O", "2i", 0.1576, 0.2174, 0.9625], ["O", "2i", 0.2476, 0.5495, 0.7364], ["O", "2i", 0.2481, 0.8061, 0.0237], ["O", "2i", 0.2825, 0.4555, 0.2045], ["O", "2i", 0.2827, 0.0827, 0.3603], ["O", "2i", 0.335, 0.2296, 0.5753], ["O", "2i", 0.437, 0.725, 0.2618]]}}, "notes_on_the_results": {"notes": ["DFT reaches this structure both by itself and after a learned potential has taken the relaxation's first steps. No distortion of lower symmetry was looked for, except any that an order of spins or orbitals brings, so the crystal may be unstable against one.", "Through its 6 O, each Mn shares edges with 2 Mn, 1 Sn and 1 B, and corners with 4 Si and 1 B. Through its 6 O, Sn shares edges with 4 Mn, and corners with 4 Si and 2 B. Through its 4 O, each Si shares corners with 4 Mn, 1 Sn, 1 Si (Si–O–Si 148°) and 1 B. Through its 4 O, B shares edges with 2 Mn, and corners with 2 Mn, 1 Sn and 2 Si.", "The formation energy is relative to Mn's fitted energy, grey Sn, H₂ molecules, diamond Si, α-rhombohedral B and O₂'s fitted energy.", "The relaxed crystal is itself among the listed phases, one from the Materials Project, and the Materials Project or the COD lists a sample in its space group.", "Its opposed Mn moments are equal, as in an antiferromagnet, and it counts as ferrimagnetic only because no symmetry relates their sites.", "Occupations of the d shells' natural orbitals, out of 1 for each spin, with U = 1.7 eV on Mn: Mn1, majority 1.00 × 3, 0.99 × 2 and minority 0.08, 0.07, 0.02 × 3; Mn2, majority 1.00 × 3, 0.99 × 2 and minority 0.08, 0.07, 0.03, 0.02 × 2.", "The band gap is indirect, from a point near k = (0.56, 0.11, 0.47) to Γ. Both edges of the gap belong to the spin of the negative moments. The least direct gap within one spin lies at Γ. Here k is in the reciprocal axes of the conventional cell."]}, "run_times": {"relaxation_and_ground_state": ["The learned potential PET-OMat, first guess at the structure, which DFT may not use (31 atoms): 10 s on 4 vCPUs (Intel Xeon).", "r²SCAN+U single point, 45 runs (spin-polarised): from 10 s (31 atoms, 36 k-points, light settings) to 66 s (31 atoms, 120 k-points) on 16 vCPUs (AMD EPYC), summing to 15 min.", "r²SCAN+U relaxation, 2 runs (31 atoms, spin-polarised, 6 steps): 23 s (3×3×3 k-mesh) and 27 s (36 k-points) on 16 vCPUs (AMD EPYC).", "r²SCAN+U single point with band energies, 3 runs (31 atoms, spin-polarised): from 15 s (3×3×3 k-mesh, bands at 18 k-points) to 60 s (120 k-points, bands at 141 k-points) on 16 vCPUs (AMD EPYC), summing to 1.8 min.", "r²SCAN+U+SOC single point with band energies (31 atoms, 3×3×3 k-mesh, bands at 18 k-points): 3.5 min on 16 vCPUs (AMD EPYC).", "Together these used 5.6 vCPU-hours."]}}